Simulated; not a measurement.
{"formula": "Mg2Fe3P", "space_group": "R-3m", "property": "magnetocrystalline anisotropy and orbital moments", "method": {"name": "r²SCAN with spin–orbit coupling, in the projected form, by second variation, summed by tetrahedra, without the spins' canting", "program": "dft", "known_error": "On 20 ferromagnetic metals in our tests, given their measured structures and orders, it had the measured easy direction for 16 and the anisotropy constant within a factor of two for 10, but another order can reverse its sign. r²SCAN has no unique form for spins that can tilt. On 60 random magnets with small cells, in the DFT code but with smearing, older PAW data and coarser k-meshes, the spin–orbit part in its multicollinear form, which we trust less, differed from the projected form's by a median of 21%, and had the other sign for 6."}, "notes": ["The anisotropy is for 0 K, and includes the dipolar energy. We haven't tested the orbital moments against measurements.", "The remaining notes are on the crystal's structure and ground state.", "r²SCAN puts the magnetic metals Cr, Fe and Co too low in energy beside many of their compounds, so one that has been made can seem unstable, most of all where that element is among its competing phases.", "r²SCAN can give a metal moments that are too large, or that the real one lacks, and can choose the wrong order."], "values": {"anisotropy_constant_MJ_per_m3": -0.58, "anisotropy_energy_meV_per_magnetic_atom": -0.099, "easy_plane_at_right_angles_to": "c", "direction_is_clear_of_the_k_point_error": true, "orbital_moments_μB": {"spins along c": {"Fe": 0.055}, "spins along a": {"Fe": 0.055}}}, "structure": {"cell": {"a": 5.006, "c": 11.263}, "sites": [["Mg", "6c", 0, 0, 0.3764], ["Fe", "9d", 0.5, 0, 0.5], ["P", "3a", 0, 0, 0]], "relaxed_in": "r²SCAN", "starting_structure": "a calculated one from the Alexandria database"}, "ground_state": {"method": "r²SCAN", "program": "dft", "energy_above_hull_meV_per_atom": 183, "magnetic_order": "antiferromagnetic"}, "notes_on_the_results": {"notes": ["In the calculated order, spins are parallel out to 2.50 Å, and opposed in all of the Fe–Fe pairs at 4.02 Å and in none at 4.34 Å. The real crystal's pattern can be another.", "Spin–orbit coupling is added to the collinear state by second variation. In r²SCAN the spin moments within atomic spheres are Fe ±2.42 μB.", "The spins lie in the plane at right angles to c. Along c they cost 0.099 meV per magnetic atom more, so K = −0.58 MJ/m³, to within about 0.03 from the k-points and how they are summed.", "In meV per magnetic atom, the energy along a less that along c is made of +0.014 from spin–orbit coupling in second variation with smearing, −0.009 from removing the smearing and −0.104 from the dipolar fields between the atoms (without a sample's shape). Half the change in each element's spin–orbit energy is Mg −0.002, Fe +0.016, P +0.001. That splits what two elements cause together equally between them, and would add up to the first part if second order were exact. The shares leave out what removing the smearing adds, so they are at best a rough guide to which element causes the anisotropy.", "Orbital moments are means over a site's atoms, projected on orthogonalised (Löwdin) atomic orbitals, in second variation, and positive where parallel to the atom's spin.", "The dipolar part is summed over the spin density of the run without spin–orbit coupling. It leaves out each atom's field on itself, taking an atom to be all the points that lie nearest to it. With touching spheres as the atoms, it would be −0.103 meV per magnetic atom, in place of −0.104.", "In its projected form, r²SCAN sees the spin density only along the direction that is being tested, so a tilt of the spins away from that direction has no exchange field. Symmetry lets the spins cant when they lie along some of these directions. The projected form leaves out the energy of that canting, which can exceed the whole anisotropy, and reverse its sign.", "The finest k-mesh has 2,048 points. The directions' energies are summed on it by tetrahedra, which have no smearing but converge more slowly with the k-mesh. The density, the spin and orbital moments and the elements' shares have a Gaussian smearing of 0.1 eV. The PAW data and the cutoff, of 561 eV, are the defaults of the DFT code."]}, "run_times": {"this_property": ["r²SCAN single point (12 atoms, 256 k-points, spin-polarised): 30 s on 4 vCPUs (Intel Xeon).", "NumPy and SciPy, dipolar sum over the spin density: 10 s on 4 vCPUs (Intel Xeon).", "r²SCAN single point with force-theorem magnetic anisotropy, continued from the converged state (12 atoms, 256 k-points, 2,048-point k-mesh for the non-self-consistent bands, spin-polarised): 6.9 min on 4 vCPUs (Intel Xeon).", "Together these used 30 vCPU-minutes."]}}